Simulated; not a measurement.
{"formula": "Ta4W3Mo", "space_group": "Pmmm", "property": "plasma frequency and Fermi velocity", "method": {"name": "r²SCAN", "program": "The DFT code and BoltzTraP2 26.3.1", "known_error": "In our tests on 28 metals, its plasma frequencies missed the measured ones by 13% in the median and were mostly too high, most of all in the magnets Fe and FeSn, at 1.7 and 2.6 times the measured."}, "notes": ["BoltzTraP2 interpolated the bands from 632 irreducible k-points. The sums over the Fermi surface are at 300 K, without spin–orbit coupling. The plasma frequency is Drude's, unscreened. All electrons are taken to have one mean free path λ, which isn't calculated. Correlations that make electrons heavier are left out."], "values": {"plasma_frequency_eV": 7.19, "rms_fermi_velocity_1e5_m_per_s": 6.61, "resistivity_times_mean_free_path_1e-16_ohm_m2": 7.17, "lowest_plasma_frequency_eV": 6.42, "highest_plasma_frequency_eV": 7.88, "resistivity_times_mean_free_path_along_best_axis_1e-16_ohm_m2": 5.94, "resistivity_times_mean_free_path_along_worst_axis_1e-16_ohm_m2": 8.84}, "structure": {"cell": {"a": 3.231, "b": 4.558, "c": 9.11}, "sites": [["Ta", "1a", 0, 0, 0], ["Ta", "1c", 0, 0, 0.5], ["Ta", "2r", 0, 0.5, 0.2511], ["W", "1f", 0.5, 0.5, 0], ["W", "2s", 0.5, 0, 0.2493], ["Mo", "1h", 0.5, 0.5, 0.5]], "relaxed_in": "r²SCAN", "starting_structure": "a calculated one from the Alexandria database"}, "ground_state": {"method": "r²SCAN", "program": "dft", "energy_above_hull_meV_per_atom": 12, "magnetic_order": "none"}, "notes_on_the_results": {"notes": ["The plasma frequency is 7.88 eV along a, 7.20 along b and 6.42 along c, with a root mean square of 7.19. On their own k-mesh, these sums have 0.76 states per eV and atom at the Fermi level.", "The resistivity times λ is 5.94 × 10⁻¹⁶ Ω m² along a, 7.30 along b and 8.84 along c, with a harmonic mean of 7.17."]}, "run_times": {"this_property": ["r²SCAN single point with band energies (8 atoms, 324 k-points, bands at 112 k-points): 21 s on 4 vCPUs (AMD EPYC).", "r²SCAN single point with band energies, 4 runs (8 atoms, 324 k-points): from 8 s (bands at 320 k-points) to 14 s (bands at 632 k-points) on 16 vCPUs (AMD EPYC), summing to 44 s.", "BoltzTraP2, band interpolation and Boltzmann transport, 3 runs (8 atoms, 10 bands): from 14 s (112 irreducible k-points) to 18 s (632 irreducible k-points) on 4 vCPUs (Intel Xeon), summing to 48 s.", "Together these used 16 vCPU-minutes."]}}